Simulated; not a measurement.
{"formula": "CuPtF6", "space_group": "P-1", "property": "surface energy and band edges", "of": {"face": "(1 0 0)", "termination": "half a plane of CuF2, with F at 0.31 Å beneath it as cut"}, "method": {"name": "r²SCAN on a slab, with HSE06 for the band edges that are marked so", "program": "dft"}, "notes": ["The cut leaves half of one plane on each side, and a face that ends in a whole plane can have very different values.", "The cut breaks 6.6 Cu–F (1.89 to 2.06 Å) and 4.4 Pt–F (1.92 Å) bonds per nm², for the two new faces together.", "The slab is bare and stoichiometric. A learned potential (PET-OMat) chose its cut and starting positions, from which r²SCAN relaxed it, with its middle held.", "The values leave out spin–orbit coupling.", "The remaining notes are on the crystal's structure and ground state.", "r²SCAN can choose the wrong magnetic order, or give one to a crystal that really has none."], "caution": "Some of these results are doubtful; see the notes after them.", "structure": {"cell": {"a": 4.939, "b": 4.906, "c": 9.615, "alpha": 75.77, "beta": 75.9, "gamma": 60.15}, "sites": [["Cu", "1a", 0, 0, 0], ["Cu", "1h", 0.5, 0.5, 0.5], ["Pt", "2i", 0.2173, 0.2725, 0.2502], ["F", "2i", 0.053, 0.357, 0.8754], ["F", "2i", 0.1521, 0.7593, 0.6253], ["F", "2i", 0.1944, 0.5432, 0.3732], ["F", "2i", 0.2517, -0.0118, 0.1264], ["F", "2i", 0.4204, 0.7032, 0.8703], ["F", "2i", 0.4905, 0.9057, 0.3727]], "relaxed_in": "r²SCAN", "starting_structure": "a measured one from the Crystallography Open Database", "slab": {"atoms": 160, "thickness_A": 21.2, "surface_cell": {"a": 9.62, "b": 9.81, "gamma": 104.2}}}, "values": {"surface_energy_J_per_m2": null, "ionisation_energy_eV": null, "electron_affinity_eV": null}, "ground_state": {"method": "r²SCAN", "program": "dft", "energy_above_hull_meV_per_atom": 0, "magnetic_order": "ferromagnetic", "kind_of_order_is_decided_in_this_method": false}, "notes_on_the_results": {"notes": ["The slab, or the cell that it's set against, may not have kept the crystal's state of spins and orbitals, since the slab has under a quarter of that cell's gap. So its figures are unreliable, and none is given as a value.", "The remaining notes are on the crystal's structure and ground state.", "The magnetic order is undecided, since the lowest states are too close to rank with confidence.", "Without a U, the gap in r²SCAN of a compound with moments on an open d shell can be several times too narrow."], "on_the_method": {"known_error": "None applies, since it gives no value."}}, "run_times": {"this_property": ["The learned potential PET-OMat, first guess at the structure, which DFT may not use (16 atoms): 16 s on 4 vCPUs (Intel Xeon).", "The learned potential PET-OMat, screening and relaxations of candidate slabs, 4 runs: from 80 s (at most 96 atoms, 1 face) to 9.0 min (at most 96 atoms, 13 faces) on 16 vCPUs (Intel Xeon), summing to 19 min.", "r²SCAN relaxation in a fixed cell, 9 runs (spin-polarised, cell with vacuum): from 79 s (48 atoms, 15 k-points, 6 steps) to 23 min (160 atoms, 16 k-points, 10 steps) on 16 vCPUs (AMD EPYC), summing to 52 min.", "r²SCAN single point, 16 runs (spin-polarised): from 18 s (16 atoms, 144 k-points) to 23 min (160 atoms, 36 k-points, cell with vacuum) on 16 vCPUs (AMD EPYC), summing to 74 min.", "r²SCAN single point with band energies, 5 runs (spin-polarised): from 11 s (16 atoms, 60 k-points, bands at 1 k-point) to 27 min (160 atoms, 36 k-points, bands at 14 k-points, cell with vacuum) on 16 vCPUs (AMD EPYC), summing to 39 min.", "HSE06 single point with band energies (16 atoms, 60 k-points, bands at 9 k-points, spin-polarised): 63 s on 16 vCPUs (AMD EPYC).", "HSE06 single point, 2 runs (48 atoms, 10 k-points, spin-polarised, cell with vacuum): 6.0 to 6.5 min each on 16 vCPUs (AMD EPYC).", "HSE06 single point (96 atoms, 9 k-points, spin-polarised, cell with vacuum): 15 min on 32 vCPUs (AMD EPYC).", "Together these used 61 vCPU-hours.", "These runs were for 4 cuts of its faces together."]}}